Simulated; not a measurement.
{"material": "P6₃/mmc Os(0001) on P4/mcc TaTe₄(100)", "family": "joints between two conductors", "design": {"substrate": "TaTe4", "film": "Os", "fit": 1}, "method": "One abrupt interface between two stoichiometric slabs in vacuum, at 0 K, with the film strained to the substrate. Indices are on the axes of each space group's standard setting. Each crystal was relaxed beforehand in r²SCAN+rVV10 in VASP. The learned potential PET-MAD ranked its faces and endings, and with D3 chose the arrangement, and but for magnetic metals and some other magnets set the film's thinning and inner displacements and each slab's far face, which DFT holds as they are. r²SCAN+rVV10 in our DFT code (PAW, 480 eV, dipole correction) relaxed up to 6 Å on each side of the interface, and the same atoms of each slab alone, for up to three pairs of endings. The values are those of the pair with the highest work of separation less the cost of its two cuts, which is the potential's less what the bare slabs gain in DFT.", "check_against_measurements": {"summary": "The works were compared with published values for 30 pairs. The 6 pairs of solid elements, whose values rest on estimated surface energies, were 0.27 J/m² off (root mean square), but the 24 of a metal on a carbide, nitride or boride, mostly measured as liquid drops and then raised by 28% (the median by which the solid metals' calculated surface energies exceed their liquids' measured surface tensions), were 1.3 J/m² too high on average, and their differences hardly beat predicting none (1.15 against 1.26 J/m²). The work functions of 41 faces, nearly all of elements, were 0.31 eV off, and 0.11 eV too low on average. Works between other compounds, and the distance, are unchecked. About a fifth of the library was added after this comparison: most of its magnets, ordered alloys and semimetals, every crystal of over 24 atoms, and those with Pr, Nd or a noble gas.", "properties": {"work of separation": {"bar": "missed, with an error in a change of 1.18 J/m², against a bar of 0.45 and 1.44 for predicting no change", "least_change_taken_as_resolved": "1.45 J/m²"}, "contact potential": {"bar": "missed, with an error in a change of 0.41 eV, against a bar of 0.30 and 0.82 for predicting no change", "least_change_taken_as_resolved": "0.45 eV"}}}, "warnings": ["Nothing tests how far the two crystals would react in time, or whether this interface could be grown. Other faces, endings or oxygen contents can give very different values."], "substrate": {"formula": "TaTe4", "space_group": "P4/mcc", "lattice_lengths_A": [6.552, 6.552, 6.866], "face": "(100)", "cells_in_the_ending": 1, "outer_planes_before_relaxing": "Te₂, Te₂ at 1.2 Å, Ta₂ at 2.1 Å", "on_the_relaxed_bare_face": "each element's outermost atom lies at a depth of 0.0 Å for Te and 2.2 Å for Ta", "bare_work_function_eV": 4.86}, "film": {"formula": "Os", "space_group": "P6_3/mmc", "lattice_lengths_A": [2.728, 2.728, 4.315], "face": "(0001)", "cells_in_the_ending": 1, "outer_planes_before_relaxing": "Os, Os at 2.2 Å", "note": "The lattice lengths are the unstrained crystal's, and the bare levels the strained film's.", "bare_work_function_eV": 5.52}, "fit": "15 cells of Os(0001) on 2 of TaTe₄(100), with [2-750] along [011], in 90.0 Å² and 130 atoms; the film is strained by −3.1% and −4.0% in the plane and +1.6% along its normal", "values": {"work_of_separation_J_per_m2": 1.49, "shortest_distance_across_A": 2.6, "contact_potential_eV": 0.65}, "standard_errors": {}, "definitions": {"work_of_separation_J_per_m2": "The energy to part the interface into two relaxed slabs, with the film still strained.", "shortest_distance_across_A": "The shortest distance between an atom of the substrate and one of the film.", "contact_potential_eV": "The film's work function less the substrate's, on the bare faces that join."}, "search": ["the learned potential PET-MAD, with D3's dispersion, relaxed 32 placings, and has a work of separation of 1.32 J/m² for this one", "TaTe₄ ends, before relaxing and in one cell of its face, in Te₂, Te₂ at 1.2 Å, Ta₂ at 2.1 Å", "Os ends, before relaxing and in one cell of its face, in Os, Os at 2.2 Å"], "other_endings": [], "bonding": "shortest distance across 2.60 Å (Os–Te, the film's atom first); contacts within 1.17 times their covalent radii and 0.7 Å of both atoms' shortest: Os–Te 11.1 per nm² at 2.60–3.10 Å", "structure": {"cell_A": [[6.552, 6.866, 0.0], [-6.552, 6.866, 0.0], [0.0, 0.0, 38.4]], "symbols": "Te Te Te Te Ta Ta Te Te Te Te Te Te Te Te Ta Ta Te Te Te Te Te Te Te Te Ta Ta Te Te Te Te Te Te Te Te Ta Ta Te Te Te Te Os Os Os Os Os Os Os Os Os Os Os Os Os Os Os Os Os Os Os Os Os Os Os Os Os Os Os Os Os Os Os Os Os Os Os Os Os Os Os Os Os Os Os Os Os Os Os Os Os Os Os Os Os Os Os Os Os Os Os Os Os Os Os Os Os Os Os Os Os Os Os Os Os Os Os Os Os Os Os Os Os Os Os Os Os Os Os Os Os Os", "substrate_atoms": 40, "positions_from_the_learned_potential_A": [[-0.63, 6.87, 7.18], [0.63, 3.44, 7.18], [-4.47, 6.87, 8.29], [-2.09, 10.3, 8.29], [-0.0, 5.16, 9.39], [-0.0, 1.72, 9.39], [-2.15, 6.87, 10.26], [2.15, 3.44, 10.26], [-5.53, 6.87, 11.49], [-1.03, 10.3, 11.49], [-0.96, 6.87, 13.63], [0.98, 3.43, 13.66], [-4.42, 6.92, 14.88], [-2.12, 10.29, 14.95], [-0.01, 5.13, 15.74], [-0.0, 1.73, 15.75], [-2.01, 6.88, 16.81], [2.01, 3.43, 16.98], [-5.59, 6.65, 18.08], [-0.61, 10.29, 17.94], [5.92, 6.87, 7.18], [0.63, 10.3, 7.18], [2.08, 6.87, 8.29], [-2.09, 3.44, 8.29], [-0.0, 12.02, 9.39], [-0.0, 8.59, 9.39], [4.4, 6.87, 10.26], [2.15, 10.31, 10.26], [1.02, 6.87, 11.49], [-1.03, 3.44, 11.49], [5.59, 6.85, 13.63], [0.96, 10.29, 13.59], [2.13, 6.8, 14.89], [-2.11, 3.42, 14.71], [0.04, 12.01, 15.72], [0.04, 8.58, 15.72], [4.54, 6.84, 16.82], [2.19, 10.29, 16.63], [0.96, 7.08, 18.09], [-1.0, 3.43, 17.81], [-0.4, 4.95, 31.22], [-1.72, 5.71, 29.09], [-0.4, 4.95, 26.87], [-1.72, 5.72, 24.7], [-0.4, 4.95, 22.49], [-1.73, 5.73, 20.38], [0.91, 2.66, 31.22], [-0.41, 3.43, 29.09], [0.91, 2.66, 26.87], [-0.4, 3.43, 24.69], [0.92, 2.67, 22.49], [-0.39, 3.43, 20.34], [-4.34, 7.24, 31.22], [0.9, 1.14, 29.09], [-4.34, 7.24, 26.87], [0.91, 1.14, 24.69], [-4.33, 7.24, 22.47], [0.91, 1.17, 20.37], [-3.02, 4.95, 31.22], [-4.34, 5.71, 29.09], [-3.02, 4.95, 26.87], [-4.34, 5.71, 24.69], [-3.02, 4.95, 22.48], [-4.3, 5.71, 20.32], [-1.71, 2.66, 31.22], [-3.03, 3.43, 29.09], [-1.71, 2.66, 26.87], [-3.03, 3.43, 24.69], [-1.71, 2.66, 22.47], [-3.03, 3.43, 20.34], [6.15, 7.24, 31.22], [4.84, 8.0, 29.09], [6.15, 7.24, 26.87], [4.84, 8.0, 24.69], [6.15, 7.24, 22.48], [4.82, 8.0, 20.37], [0.91, 11.81, 31.22], [-0.41, 12.58, 29.09], [0.91, 11.82, 26.87], [-0.4, 12.58, 24.69], [0.91, 11.81, 22.44], [-0.41, 12.62, 20.33], [2.22, 9.53, 31.22], [0.9, 10.29, 29.09], [2.22, 9.53, 26.87], [0.9, 10.29, 24.68], [2.22, 9.53, 22.46], [0.9, 10.3, 20.27], [3.53, 7.24, 31.22], [2.22, 8.0, 29.09], [3.53, 7.24, 26.87], [2.21, 8.01, 24.69], [3.53, 7.24, 22.48], [2.24, 8.01, 20.33], [-1.71, 11.81, 31.22], [3.53, 5.71, 29.09], [-1.71, 11.82, 26.87], [3.53, 5.72, 24.69], [-1.72, 11.81, 22.47], [3.54, 5.72, 20.36], [-0.4, 9.53, 31.22], [-1.72, 10.29, 29.09], [-0.4, 9.53, 26.87], [-1.71, 10.29, 24.69], [-0.4, 9.53, 22.45], [-1.75, 10.3, 20.32], [0.91, 7.24, 31.22], [-0.41, 8.0, 29.09], [0.91, 7.24, 26.87], [-0.4, 8.01, 24.69], [0.91, 7.24, 22.47], [-0.41, 7.98, 20.33], [2.22, 4.95, 31.22], [0.9, 5.71, 29.09], [2.22, 4.95, 26.87], [0.91, 5.72, 24.69], [2.22, 4.94, 22.48], [0.91, 5.69, 20.37], [-3.02, 9.53, 31.22], [2.22, 3.43, 29.09], [-3.02, 9.53, 26.87], [2.22, 3.43, 24.7], [-3.03, 9.53, 22.47], [2.22, 3.43, 20.33], [-1.71, 7.24, 31.22], [-3.03, 8.0, 29.09], [-1.71, 7.24, 26.87], [-3.03, 8.0, 24.69], [-1.71, 7.24, 22.49], [-3.01, 8.0, 20.36]], "relaxed_positions_A": [[-0.63, 6.87, 7.18], [0.63, 3.44, 7.18], [-4.47, 6.87, 8.29], [-2.09, 10.3, 8.29], [-0.0, 5.16, 9.39], [-0.0, 1.72, 9.39], [-2.15, 6.87, 10.26], [2.15, 3.44, 10.26], [-5.53, 6.87, 11.49], [-1.03, 10.3, 11.49], [-0.93, 6.87, 13.67], [0.92, 3.43, 13.71], [-4.48, 6.92, 14.92], [-2.13, 10.29, 15.0], [-0.03, 5.11, 15.81], [-0.04, 1.75, 15.81], [-2.07, 6.89, 16.79], [1.98, 3.43, 17.0], [-5.6, 6.66, 18.17], [-0.6, 10.29, 18.01], [5.92, 6.87, 7.18], [0.63, 10.3, 7.18], [2.08, 6.87, 8.29], [-2.09, 3.44, 8.29], [-0.0, 12.02, 9.39], [-0.0, 8.59, 9.39], [4.4, 6.87, 10.26], [2.15, 10.31, 10.26], [1.02, 6.87, 11.49], [-1.03, 3.44, 11.49], [5.62, 6.85, 13.67], [0.91, 10.3, 13.63], [2.08, 6.8, 14.91], [-2.11, 3.43, 14.76], [0.01, 11.99, 15.77], [0.01, 8.6, 15.77], [4.48, 6.82, 16.79], [2.17, 10.29, 16.65], [0.95, 7.05, 18.16], [-1.09, 3.43, 17.94], [-0.38, 4.96, 31.31], [-1.7, 5.73, 29.18], [-0.38, 4.96, 26.96], [-1.7, 5.71, 24.73], [-0.39, 4.95, 22.56], [-1.72, 5.72, 20.44], [0.93, 2.67, 31.31], [-0.39, 3.44, 29.18], [0.93, 2.67, 26.96], [-0.39, 3.42, 24.73], [0.94, 2.67, 22.55], [-0.37, 3.43, 20.43], [-4.32, 7.25, 31.31], [0.92, 1.15, 29.18], [-4.32, 7.25, 26.96], [0.93, 1.13, 24.72], [-4.31, 7.24, 22.53], [0.93, 1.16, 20.45], [-3.01, 4.96, 31.31], [-4.32, 5.73, 29.18], [-3.01, 4.96, 26.96], [-4.32, 5.71, 24.72], [-3.0, 4.95, 22.54], [-4.3, 5.7, 20.39], [-1.69, 2.67, 31.31], [-3.01, 3.44, 29.18], [-1.69, 2.67, 26.96], [-3.01, 3.42, 24.72], [-1.7, 2.66, 22.54], [-3.0, 3.42, 20.38], [6.17, 7.25, 31.31], [4.86, 8.02, 29.18], [6.17, 7.25, 26.96], [4.86, 8.0, 24.72], [6.16, 7.24, 22.55], [4.83, 8.0, 20.43], [0.93, 11.83, 31.31], [-0.39, 12.59, 29.18], [0.93, 11.83, 26.96], [-0.38, 12.57, 24.72], [0.93, 11.81, 22.53], [-0.39, 12.62, 20.41], [2.24, 9.54, 31.31], [0.92, 10.3, 29.18], [2.24, 9.54, 26.96], [0.93, 10.29, 24.72], [2.24, 9.54, 22.5], [0.92, 10.29, 20.37], [3.55, 7.25, 31.31], [2.23, 8.02, 29.18], [3.55, 7.25, 26.96], [2.23, 8.0, 24.71], [3.55, 7.24, 22.53], [2.25, 8.01, 20.39], [-1.69, 11.83, 31.31], [3.55, 5.73, 29.18], [-1.69, 11.83, 26.96], [3.55, 5.71, 24.73], [-1.7, 11.82, 22.54], [3.56, 5.71, 20.43], [-0.38, 9.54, 31.31], [-1.7, 10.3, 29.18], [-0.38, 9.54, 26.96], [-1.69, 10.29, 24.72], [-0.38, 9.53, 22.52], [-1.72, 10.29, 20.4], [0.93, 7.25, 31.31], [-0.39, 8.02, 29.18], [0.93, 7.25, 26.96], [-0.38, 8.0, 24.71], [0.93, 7.24, 22.54], [-0.39, 7.97, 20.4], [2.24, 4.96, 31.31], [0.92, 5.73, 29.18], [2.24, 4.96, 26.96], [0.93, 5.71, 24.73], [2.25, 4.94, 22.54], [0.93, 5.69, 20.45], [-3.01, 9.54, 31.31], [2.23, 3.44, 29.18], [-3.01, 9.54, 26.96], [2.24, 3.42, 24.73], [-3.02, 9.52, 22.53], [2.24, 3.43, 20.37], [-1.69, 7.25, 31.31], [-3.01, 8.02, 29.18], [-1.69, 7.25, 26.96], [-3.0, 8.0, 24.72], [-1.7, 7.24, 22.53], [-2.99, 8.0, 20.42]], "largest_force_eV_per_A": 0.033}, "run_times": ["structure search with the learned potential PET-MAD and D3 (130 atoms): 215 s on 16 vCPUs (AMD EPYC).", "r²SCAN+rVV10 relaxation of a slab in our DFT code, 3 runs (40 to 130 atoms): 34 to 307 s each on 16 vCPUs (AMD EPYC).", "r²SCAN+rVV10 single point of a slab in our DFT code (130 atoms): 154 s on 60 vCPUs (AMD EPYC).", "r²SCAN+rVV10 single point of a slab in our DFT code, 2 runs (40 to 90 atoms): 30 to 48 s each on 16 vCPUs (AMD EPYC)."]}